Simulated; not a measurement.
{"formula": "SnSb4Te7", "space_group": "P-3m1", "property": "orbital make-up of the electronic states", "method": {"name": "r²SCAN+rVV10, with Löwdin's projections of the states", "program": "our DFT code", "known_error": "In our tests on 61 crystals, our DFT code and VASP agreed within 0.05 eV on a centre and 1 point on a share nine times in ten, but another choice of orbitals often changes a share by 10 to 60% of itself, and typically moves a centre by 0.1 eV, or by 0.3 for an early metal's d and 0.7 for a metal's p."}, "notes": ["Our DFT code projects the states on free atoms' orbitals, made orthogonal by Löwdin's method, and our own script averages over energy, so counts and shares are approximate.", "A shell's centre is the mean energy of the middle 80% of its filled states, over all its element's atoms, and its marks are the means around their 10% and 90% points. Its count includes its share of the bonds, so a formally empty shell has one too.", "Energies are from the valence-band top, and states are counted down to −17 eV. A shell may have gaps between its marks, so its centre is a mean and needn't be a level. Weight in a distant band can pull a mark far out, and the centre too.", "The shares of the highest filled and the lowest empty state are means over any states that are degenerate with them. Those within 0.3 eV can differ, since a flatter band nearby can outweigh that state.", "The rest of the states lies in shells that aren't named, such as most elements' outer s, or in no orbital, as between the atoms.", "These states are calculated without spin–orbit coupling, which would split Sb 5p, Sn 5p and Te 5p, and could mix or swap the make-up of the band edges.", "The remaining notes are on the crystal's structure and ground state.", "The ground state's two gaps alone don't show whether spin–orbit coupling has inverted the bands.", "Without spin–orbit coupling, a narrow gap in r²SCAN+rVV10 of a compound of Sb, Te, Hg or Tl can be too wide as well as too narrow.", "With spin–orbit coupling a gap in r²SCAN+rVV10 is usually too narrow, unless the bands are inverted, so it needn't be nearer the real one than the gap without."], "caution": "The crystal's structure or ground state is in some doubt; see the notes after the results.", "values": {"filled_shells": {"Sn 5s": {"electrons_per_atom": 1.9, "centre_eV": -6.38, "lower_mark_eV": -9.8, "upper_mark_eV": -0.9}, "Sn 5p": {"electrons_per_atom": 2.0, "centre_eV": null, "lower_mark_eV": null, "upper_mark_eV": -1.7}, "Sb 5s": {"electrons_per_atom": 1.9, "centre_eV": -9.24, "lower_mark_eV": -12.7, "upper_mark_eV": -2.4}, "Sb 5p": {"electrons_per_atom": 2.8, "centre_eV": null, "lower_mark_eV": null, "upper_mark_eV": -2.1}, "Te 5s": {"electrons_per_atom": 1.9, "centre_eV": -11.47, "lower_mark_eV": -12.8, "upper_mark_eV": -7.2}, "Te 5p": {"electrons_per_atom": 4.3, "centre_eV": -2.97, "lower_mark_eV": -6.3, "upper_mark_eV": -1.0}}, "shares_within_0.3_eV_of_the_valence_band_top_percent": {"Te 5p": 68, "Sb 5s": 11, "Sb 5p": 7, "Sn 5s": 7, "Te 5s": 2, "Sn 5p": 2, "the rest": 3}, "shares_within_0.3_eV_of_the_conduction_band_bottom_percent": {"Sb 5p": 57, "Te 5p": 25, "Te 5s": 7, "Sn 5p": 6, "Sb 5s": 1, "the rest": 4}, "shares_of_the_highest_filled_state_percent": {"Te 5p": 72, "Sb 5s": 16, "Sn 5s": 4, "Sb 5p": 2, "Te 5s": 1, "the rest": 5}, "shares_of_the_lowest_empty_state_percent": {"Sb 5p": 55, "Te 5s": 20, "Te 5p": 12, "Sn 5p": 8, "Sb 5s": 2, "the rest": 4}}, "structure": {"cell": {"a": 4.316, "c": 24.254}, "sites": [["Sn", "1a", 0, 0, 0], ["Sb", "2d", "1/3", "2/3", 0.1598], ["Sb", "2d", "1/3", "2/3", 0.4191], ["Te", "1b", 0, 0, 0.5], ["Te", "2c", 0, 0, 0.2286], ["Te", "2d", "1/3", "2/3", 0.6505], ["Te", "2d", "1/3", "2/3", 0.9221]], "relaxed_in": "r²SCAN+rVV10", "starting_structure": "a calculated one from the Alexandria database"}, "ground_state": {"method": "r²SCAN+rVV10", "program": "our DFT code", "energy_above_hull_meV_per_atom": 0, "magnetic_order": "none"}, "notes_on_the_results": {"notes": ["Part of Sn 5p lies far down, among the s bands, which pull its lower mark down to −11.3 eV, and can pull its centre too, which comes out at −4.13 eV, so neither is given as a value.", "Part of Sb 5p lies far down, among the s bands, which pull its lower mark down to −9.5 eV, and can pull its centre too, which comes out at −4.16 eV, so neither is given as a value.", "The remaining notes are on the crystal's structure and ground state.", "Learned potentials relaxed some other structures of this formula and put them higher, and DFT didn't calculate them, so one may still be lower."]}, "run_times": {"this_property": ["Our DFT code, r²SCAN+rVV10 single point with density of states (12 atoms, 192 k-points, 675-point k-mesh for the density of states): 38 s on 16 vCPUs (AMD EPYC)."]}}